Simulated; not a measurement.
{"formula": "Hf2Ni9Te", "space_group": "P4/mmm", "property": "orbital make-up of the electronic states", "method": {"name": "r²SCAN, with Löwdin's projections of the states", "program": "our DFT code", "known_error": "In our tests on 61 crystals, our DFT code and VASP agreed within 0.05 eV on a centre and 1 point on a share nine times in ten, but another choice of orbitals often changes a share by 10 to 60% of itself, and typically moves a centre by 0.1 eV, or by 0.3 for an early metal's d and 0.7 for a metal's p."}, "notes": ["Our DFT code projects the states on free atoms' orbitals, made orthogonal by Löwdin's method, and our own script averages over energy, so counts and shares are approximate.", "A shell's centre is the mean energy of the middle 80% of its filled states, over all its element's atoms, and its marks are the means around their 10% and 90% points. Its count includes its share of the bonds, so a formally empty shell has one too.", "Energies are from the Fermi level, and states are counted down to −12 eV, or −17 for Hf 5d, Te 5s and Te 5p. A shell may have gaps between its marks, so its centre is a mean and needn't be a level. Weight in a distant band can pull a mark far out, and the centre too.", "Densities of states are of both spins, and are converged to about 5%, except beside narrow peaks and in dips. Those at the Fermi level are averaged over about 0.1 eV, so beside a steep edge they take in its tail.", "The rest of the states lies in shells that aren't named, such as most elements' outer s, or in no orbital, as between the atoms. Most metals' empty p shells aren't projected on, so their neighbours' counts and shares take in part of that weight.", "These states are calculated without spin–orbit coupling, which would split Hf 5d and Te 5p."], "caution": "The crystal's structure or ground state is in some doubt; see the notes after the results.", "values": {"filled_shells": {"Hf 5d": {"electrons_per_atom": 3.2, "centre_eV": -3.35, "lower_mark_eV": -5.1, "upper_mark_eV": -1.4}, "Ni 3d": {"electrons_per_atom": 8.9, "centre_eV": -2.07, "lower_mark_eV": -3.7, "upper_mark_eV": -0.8}, "Te 5s": {"electrons_per_atom": 1.7, "centre_eV": -13.54, "lower_mark_eV": -14.7, "upper_mark_eV": -6.9}, "Te 5p": {"electrons_per_atom": 4.3, "centre_eV": -6.06, "lower_mark_eV": -8.1, "upper_mark_eV": -1.9}}, "states_at_the_fermi_level_per_eV_per_atom": 0.37, "mean_states_per_eV_per_atom_in_ranges_from_the_fermi_level": {"−1.5 to 0 eV": 1.52, "−0.3 to 0 eV": 0.54, "0 to 0.3 eV": 0.41, "0 to 1.5 eV": 0.49}, "shares_at_the_fermi_level_percent": {"Ni 3d": 75, "Te 5p": 13, "Hf 5d": 5, "the rest": 6}, "states_at_the_fermi_level_per_eV_per_atom_of_its_element": {"Hf 5d": 0.12, "Ni 3d": 0.37, "Te 5s": 0.02, "Te 5p": 0.59}}, "structure": {"cell": {"a": 3.695, "c": 11.151}, "sites": [["Hf", "2g", 0, 0, 0.3349], ["Ni", "1c", 0.5, 0.5, 0], ["Ni", "2e", 0, 0.5, 0.5], ["Ni", "2h", 0.5, 0.5, 0.3343], ["Ni", "4i", 0, 0.5, 0.17], ["Te", "1a", 0, 0, 0]], "relaxed_in": "r²SCAN", "starting_structure": "a calculated one from the Alexandria database"}, "ground_state": {"method": "r²SCAN", "program": "our DFT code", "energy_above_hull_meV_per_atom": 100, "magnetic_order": "antiferromagnetic"}, "notes_on_the_results": {"notes": ["Within 1.5 eV of the Fermi level the density of states, per eV and atom and averaged over about 0.1 eV, is highest (3.33) at −1.45 eV. It stays above half of that from −2.88 to −0.98 eV, which reaches beyond those 1.5 eV. Within 1.5 eV of the Fermi level it is lowest (0.27) at +0.55 eV.", "The remaining notes are on the crystal's structure and ground state.", "DFT often gives a metal weak moments that the real one lacks, so this one's may not be real."]}, "run_times": {"this_property": ["Our DFT code, r²SCAN single point with density of states (24 atoms, 300 k-points, 972-point k-mesh for the density of states, spin-polarised): 3.8 min on 16 vCPUs (Intel Xeon)."]}}